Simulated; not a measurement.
{"subject": "Segregation of C as an interstitial to the coincidence interface of RuAl(110) with Si-terminated 3C-SiC(111)", "series": ["Guests as interstitials at the coincidence interface of RuAl(110) with Si-terminated 3C-SiC(111), in which the guest changes", "C as an interstitial at the interfaces of RuAl (CsCl type), in which the other material or the faces that meet changes"], "method": "Plane-wave PAW r²SCAN, at a cutoff of 450 eV, with no spin–orbit coupling, zero-point energy or entropy. The periodic cell has 316 sites and one guest for every 1.64 nm² of the interface, 12.3 Å from its images. Its size is fixed, and its second interface, whose atoms are held, is 12.6 Å away across the RuAl. The learned potential PET-MAD proposed forms at the interface from 78 starts. r²SCAN relaxed 7 of those forms, mostly the likeliest to be lowest. The perfect crystal, in a cell of 128 sites, was searched likewise. Throughout, the perfect crystal included, the guest is an added atom. It may prefer another sort of site, which isn't compared here. A guest beside a vacancy wasn't tried, and a large one may lie lower there. Nor was it tried on the sites of the SiC or inside that, where it may lie lower. Relaxations ran to 0.015 eV/Å, looser than the program's default, on 3 k-points with a Gaussian smearing of 0.25 eV. Each energy is a single point on 15 k-points, at a smearing of 0.15 eV, with a search for lower electronic states, extrapolated to no smearing. In those the program solves a few k-points and interpolates to the rest, which isn't its default, and the search's trials take a coarser mesh. The other cells' meshes are about as dense. The other methods are such single points on r²SCAN's lowest structures, scaled to their own volume of RuAl: PBEsol (390 eV, lengths × 0.9975) and RPBE (390 eV, lengths × 1.0131). Neighbours are an element's atoms up to 1.25 times as far as its nearest. A segregation energy is a form's energy less that of the guest's lowest form in the perfect crystal, so a negative one means that the interface binds it. Whether the guest would dissolve or precipitate isn't tested.", "known_errors": "In our tests on 6 cases at interfaces, twice the area moved the lowest segregation energy by 0.04 eV on average (8% of the mean size, and at most 0.11 eV), and the change in the work of separation by 0.07 eV on average (8% of the mean size, and at most 0.18 eV). Harder searches on other potentials found a form over 0.05 eV lower, in the bulk or at the interface, in none of 20 random cases, and on the faces in 4 of 20. None of those tests had a compound wire or SiO2. An added guest in a conducting compound has many forms. ", "lab_check": "Too few measurements could be compared to pass or fail our segregation energies at interfaces. Against the only one, a loosely measured enthalpy at Al's interface with Al₂O₃, r²SCAN bound the guest too weakly, by 57% of the measured size.", "clean_interface": {"method": "r²SCAN", "surface_cells_of_wire_and_partner": [13, 20], "angle_between_their_shortest_lattice_vectors_deg": 16.1, "wire_strain_percent": 0, "partner_principal_strains_percent": [0.8, -1.3], "wire_thickness_A": 12.6, "partner_thickness_A": 10.4, "wire_atoms_in_a_full_layer": 26, "wire_atoms_added_at_the_interface": 0, "wires_outer_layers": [{"atoms": 26, "spacing_from_the_partners_first_layer_A": 2.27}], "pairs_across_the_interface": {"Al-C": {"shortest_A": 3.01}, "Al-Si": {"shortest_A": 2.57, "within_2.78_A": {"pairs_per_nm2": 5.5, "mean_A": 2.66}}, "Ru-C": {"shortest_A": 2.39, "within_2.66_A": {"pairs_per_nm2": 2.4, "mean_A": 2.45}}, "Ru-Si": {"shortest_A": 2.36, "within_3.08_A": {"pairs_per_nm2": 14.7, "mean_A": 2.55}}}, "work_of_separation_J_m2": 3.78, "work_of_parting_one_layer_within_the_wire_J_m2": 4.19, "found_by": "learned potentials' searches over translations and the number of the wire's formula units, with the lowest forms relaxed in r²SCAN. The orientation and termination were chosen, and the interface was kept sharp."}, "doubts": ["Some of these results are doubtful; see the notes after them."], "in_the_perfect_crystal": [{"form": "interstitial", "r²SCAN": {"nearest_site_of_the_clean_cell_A": 1.49, "guest_to_neighbours_A": {"Al": [1.93, 1.93], "Ru": [2.02, 2.02, 2.02, 2.02]}, "guest_Voronoi_volume_A3": 7.9, "largest_move_of_the_host_A": 0.44, "guest_Bader_charge_e": -1.61}}, {"form": "interstitial", "r²SCAN": {"nearest_site_of_the_clean_cell_A": 1.49, "guest_to_neighbours_A": {"Ru": [1.78, 1.78], "Al": [2.2, 2.2, 2.2, 2.2]}, "guest_Voronoi_volume_A3": 8.6, "largest_move_of_the_host_A": 0.29, "guest_Bader_charge_e": -1.57, "above_the_lowest_eV": 1.33}}], "at_the_interface": [{"form": "interstitial, 0.6 Å from the plane", "such_places_per_nm2": 0.61, "r²SCAN": {"nearest_site_of_the_clean_cell_A": 1.64, "guest_to_neighbours_A": {"Si": [1.92], "Al": [1.94, 1.99], "Ru": [2.04, 2.1]}, "guest_Voronoi_volume_A3": 9.2, "largest_move_of_the_host_A": 0.33, "guest_Bader_charge_e": -2.16, "segregation_energy_eV": -0.17}}, {"form": "interstitial, 0.1 Å from the plane", "such_places_per_nm2": 0.61, "r²SCAN": {"nearest_site_of_the_clean_cell_A": 1.73, "guest_to_neighbours_A": {"Si": [1.87], "Ru": [1.92, 1.95], "Al": [1.98], "C": [2.27]}, "guest_Voronoi_volume_A3": 9.5, "largest_move_of_the_host_A": 0.25, "guest_Bader_charge_e": -1.51, "segregation_energy_eV": -0.04}}, {"form": "interstitial, 0.3 Å from the plane", "such_places_per_nm2": 0.61, "r²SCAN": {"nearest_site_of_the_clean_cell_A": 1.56, "guest_to_neighbours_A": {"Ru": [1.85, 1.93], "Si": [1.85], "Al": [2.05]}, "guest_Voronoi_volume_A3": 10.0, "largest_move_of_the_host_A": 0.31, "guest_Bader_charge_e": -1.54, "segregation_energy_eV": 0.03}}, {"form": "interstitial, 0.2 Å from the plane", "such_places_per_nm2": 0.61, "r²SCAN": {"nearest_site_of_the_clean_cell_A": 1.66, "guest_to_neighbours_A": {"Si": [1.87], "Ru": [1.91, 1.98], "Al": [1.96], "C": [2.56, 2.77, 3.07]}, "guest_Voronoi_volume_A3": 9.5, "largest_move_of_the_host_A": 0.32, "guest_Bader_charge_e": -1.62, "segregation_energy_eV": 0.12}}, {"form": "interstitial, 1.9 Å from the plane", "such_places_per_nm2": 0.61, "r²SCAN": {"nearest_site_of_the_clean_cell_A": 1.38, "guest_to_neighbours_A": {"Ru": [1.82, 1.85], "Al": [2.24, 2.26, 2.27, 2.28]}, "guest_Voronoi_volume_A3": 9.7, "largest_move_of_the_host_A": 0.45, "guest_Bader_charge_e": -1.47, "segregation_energy_eV": 0.2}}, {"form": "interstitial, 0.2 Å from the plane", "such_places_per_nm2": 0.61, "r²SCAN": {"nearest_site_of_the_clean_cell_A": 1.55, "guest_to_neighbours_A": {"Si": [1.82], "Ru": [1.88, 1.96], "Al": [2.01]}, "guest_Voronoi_volume_A3": 10.1, "largest_move_of_the_host_A": 0.46, "guest_Bader_charge_e": -1.58, "segregation_energy_eV": 0.28}}], "lowest_form": {"segregation_energy_eV": {"r²SCAN": -0.17, "PBEsol": -0.07, "RPBE": -0.1}, "agreement": "The methods agree on the sign. In r²SCAN, PBEsol and RPBE the interface binds the guest. They span 0.10 eV, or 59% of the largest."}, "cohesion": {"method": "The cell is parted between its two materials by 13 Å of vacuum, with a dipole correction, and relaxed. The change in the work of separation is the guest's energy on the faces less that in its lowest form at the interface (Rice and Wang's measure), so a positive one strengthens it and a negative one embrittles it. This is ideal brittle parting, with no plasticity, and it matters only as far as the guest gathers there. r²SCAN relaxed 5 of the potential's forms on the faces. The two materials stay joined at the cell's second interface.", "lab_check": "This sort missed its lab check, of the sign of a guest's effect on adhesion. With the guest in the lowest form that counted on either face, r²SCAN (in some cases r²SCAN+rVV10) had the right sign in 12 of 13 cases where it lowers a measured adhesion, and in 6 of 11 where it raises one (3 of 11 before we found values on oxides' faces unsound, and stopped counting them). With the guest kept on the wire's face those were 9 of 13 and 9 of 11. Most of the measurements are loose, and a bare face can be far more reactive than a real one.", "doubts": ["Some of these results are doubtful; see the notes after them."], "with_the_guest_on_the_face_of_the_wire": {"form": "added, 1.1 Å beyond the outermost plane of the face of RuAl", "r²SCAN": {"guest_to_neighbours_A": {"Ru": [1.84, 1.84], "Al": [2.41, 2.47]}, "largest_move_of_the_host_A": 0.07, "guest_Bader_charge_e": -0.86, "change_in_work_function_eV": 0.11, "segregation_energy_eV": -1.04}, "change_in_work_of_separation_eV_per_guest": {"r²SCAN": -0.87, "PBEsol": -0.93, "RPBE": -0.96}, "at_this_coverage": {"r²SCAN": {"J_m2": -0.09, "percent_of_the_clean_work": -2.3}}, "agreement": "The methods agree on the sign. In r²SCAN, PBEsol and RPBE it lowers the work of separation of the interface. They span 0.09 eV, or 9% of the largest."}, "with_the_guest_on_the_face_of_the_other_material": {"form": "added, 0.8 Å beyond the outermost plane of the face of SiC", "r²SCAN": {"guest_to_neighbours_A": {"C": [1.69], "Si": [1.91, 1.92, 1.92]}, "largest_move_of_the_host_A": 0.33, "guest_Bader_charge_e": -1.72, "change_in_work_function_eV": -0.05, "segregation_energy_eV": -0.84}, "change_in_work_of_separation_eV_per_guest": {"r²SCAN": -0.67, "PBEsol": -0.85, "RPBE": -0.76}, "at_this_coverage": {"r²SCAN": {"J_m2": -0.07, "percent_of_the_clean_work": -1.7}}, "agreement": "The methods agree on the sign. In r²SCAN, PBEsol and RPBE it lowers the work of this parting, which isn't the easiest. They span 0.18 eV, or 21% of the largest."}, "notes_on_the_results": {"doubts": ["In r²SCAN, PBEsol and RPBE, on the faces, the cell without the guest is magnetic, and the guest can change its moments."]}}, "structure": {"about": "The lowest form at the interface, relaxed in r²SCAN, in Å, from the guest outwards. The interface is normal to z.", "cell": [[-8.948, 8.436, 0.0], [-5.965, -12.655, 0.0], [-0.541, -0.177, 22.971]], "atoms": "C 0.00 0.00 0.00; Si 0.40 0.23 1.86; Al 1.81 0.00 -0.69; Al -1.89 0.10 -0.62; Ru -0.11 -1.97 -0.54; Ru -0.05 2.05 -0.44; Ru -0.08 0.04 -2.58; C -1.33 0.64 2.44; C 0.99 -1.41 2.49; Si -0.26 -2.63 1.77; Si -2.59 -0.68 1.78; Si -1.66 2.31 1.67; C 1.65 1.50 2.45; Ru 2.84 -2.20 -0.59; Si 2.70 -1.76 1.73; Al 1.44 2.10 -2.65; Al 1.37 -2.12 -2.70; Al -1.60 2.11 -2.60; Al -1.61 -2.08 -2.64; Si 1.13 3.13 1.70; Ru -3.07 -2.13 -0.43; Ru 3.09 2.09 -0.54; Ru -3.22 2.22 -0.20; C -1.97 -2.27 2.52; Si 3.40 1.22 1.74; Ru 2.95 -0.05 -2.77; Ru -3.13 0.04 -2.65; C -0.56 3.66 2.41; Al 1.25 -4.21 -0.69; Al -1.54 -4.14 -0.69; Al 4.42 -0.19 -0.62; Al -1.49 4.18 -0.66; Al 1.44 4.24 -0.67; Si -1.29 0.68 4.31; C 3.92 -0.48 2.43; Si 0.98 -1.40 4.34; Al -4.65 -0.04 -0.60; Si 1.69 1.54 4.32; C -4.30 -0.17 2.41; Al 1.36 -0.03 -4.78; Ru -0.08 4.21 -2.64; C 0.23 -4.34 2.40; Al -1.58 -0.01 -4.74; Si -3.25 -3.40 1.73; C -3.48 2.82 2.27; Ru -0.12 -4.22 -2.73; C -0.76 -0.99 4.96; Ru -0.11 2.09 -4.74; Ru -0.12 -2.12 -4.77; Si -4.71 1.51 1.74; Si -2.00 -2.25 4.35; C -0.05 1.96 4.92; C 3.21 -3.48 2.43; Si 1.97 -4.73 1.80; C 2.22 -0.13 4.97; Al 4.35 2.09 -2.78; Al 4.39 -2.19 -2.65; C 2.40 4.46 2.37; Si -0.54 3.65 4.28; Al -4.57 -2.12 -2.60; Al -4.62 2.10 -2.60; Si -1.05 5.34 1.79; Ru 2.86 4.22 -2.72; Ru 2.82 -4.28 -2.69; Ru -3.08 4.19 -2.61; C 4.69 2.40 2.48; Si 3.93 -0.51 4.31; C -3.03 1.12 4.90; Ru -3.07 -4.23 -2.71; Si -0.99 -5.61 1.69; Ru 2.86 2.07 -4.80; Ru 2.88 -2.14 -4.77; Si 5.64 -0.87 1.84; Si -5.57 -1.43 1.71; C 1.48 -3.10 4.95; Ru -3.10 2.09 -4.73; Ru -3.09 -2.12 -4.73; Si 4.14 4.03 1.78; Al 4.24 -4.26 -0.73; Si -4.27 -0.15 4.29; Si 0.22 -4.35 4.29; Al 4.36 4.24 -0.77; Ru 5.78 2.05 -0.55; Si -3.49 2.80 4.24; Al -4.50 -4.18 -0.70; C -2.76 -5.17 2.31; Si -4.04 4.55 1.78; Ru -0.25 -6.33 -0.51; C -5.00 -3.09 2.43; C 2.95 2.81 4.93; Si 3.20 -3.50 4.31; Ru 5.86 -0.08 -2.67; Ru -6.06 -2.16 -0.52; C -3.75 -1.83 4.93; Ru -0.06 6.48 -0.09; C -1.51 -3.96 4.94; Al 1.38 4.18 -4.81; Al -1.61 4.18 -4.76; Al 4.40 -0.05 -4.84; Al 1.38 -4.24 -4.83; Al -1.60 -4.24 -4.82; Ru -6.08 0.01 -2.64; Al -4.61 -0.03 -4.78; Si 2.43 4.49 4.27; Si 1.98 6.16 1.68; C -2.28 4.09 4.87; Ru -3.09 6.05 -0.01; Si 4.69 2.40 4.34; C -2.78 5.82 2.34; Ru 2.69 -6.35 -0.06; Ru -0.11 -0.03 -6.90; Si -0.76 -0.98 6.83; Si 6.41 2.02 1.72; Al -1.59 6.28 -2.55; C 0.70 4.92 4.89; Al 1.38 6.33 -2.60; Ru 2.92 6.32 -0.52; C 4.45 -2.22 4.91; C 0.23 6.62 2.30; Al 1.35 -6.37 -2.61; Si -0.02 1.97 6.80; Al -1.58 -6.35 -2.72; Si 2.22 -0.12 6.84; C 5.20 0.71 4.95; Si -2.76 -5.19 4.24; Si -5.00 -3.08 4.30; C 2.46 -6.45 2.33; Al 1.36 2.07 -6.90; Al -1.60 2.07 -6.86; Al 1.38 -2.14 -6.89; Al -1.61 -2.14 -6.88; C 0.48 0.28 7.45; Ru 2.87 -0.04 -6.92; Ru -3.08 -0.03 -6.85; Si -3.01 1.12 6.79; Si 1.48 -3.09 6.82; C -0.58 -7.32 2.40; Al 4.37 4.18 -4.81; Si -2.79 5.79 4.29; Al 4.36 -4.25 -4.77; C -5.99 0.29 4.92; C 0.73 -6.05 4.90; Ru 5.87 2.05 -4.78; C -2.49 -0.56 7.42; Si 0.22 6.61 4.26; Ru -0.11 6.28 -4.73; Al -4.60 -4.25 -4.78; C -0.25 -2.68 7.44; Si 2.96 2.83 6.81; Ru -0.10 -6.36 -4.78; Si 1.15 -7.68 1.77; C -1.76 2.38 7.39; Ru -6.07 -2.15 -4.72; Si -3.74 -1.83 6.82; Si -1.51 -3.95 6.83; C 3.72 -5.21 4.87; Ru -0.13 4.17 -6.88; Al 7.34 2.06 -2.64; Ru -0.11 -4.25 -6.91; C 2.72 -1.82 7.45; Si 2.47 -6.47 4.28; C -4.51 -4.79 4.88; C 1.23 3.22 7.43; Si -2.27 4.08 6.78; C 3.48 1.14 7.45; Al 4.37 2.06 -6.88; Ru 2.86 6.30 -4.78; Si 0.72 4.91 6.80; Al 4.37 -2.14 -6.87; Ru 2.86 -6.36 -4.74; Ru -3.07 6.28 -4.73; Si 4.45 -2.24 6.81; Al -4.59 2.06 -6.85; Si -0.54 -7.31 4.30; Al -4.58 -2.15 -6.84; Si -0.29 8.36 1.75; Ru 2.89 4.17 -6.88; Al -1.66 8.43 -0.63; Ru 2.88 -4.25 -6.92; Si 5.20 0.71 6.83; Ru -3.12 4.18 -6.87; Ru -3.11 -4.26 -6.88; Al 1.33 -8.55 -0.69; C -1.52 7.03 4.89; C -2.28 -6.89 4.89; C -6.74 -2.65 4.92; Ru -0.12 8.37 -2.64; C -3.25 -3.53 7.44; Ru -0.10 -8.47 -2.72; C -4.74 1.55 7.43; C 1.99 -4.79 7.42; Ru 5.87 -0.05 -6.91; Si -5.98 0.28 6.82; Al -1.56 -0.05 -8.97; Al 1.39 -0.05 -9.02; Si 0.73 -6.05 6.81; Ru -6.10 -0.05 -6.86; C -1.02 5.33 7.41; Ru -0.10 -2.16 -9.02; Ru -0.13 2.11 -9.06; C -2.01 8.76 2.42; Si 3.72 -5.21 6.78; C -5.47 -1.42 7.45; Si 0.47 0.30 9.34; C -1.01 -5.64 7.44; Al 1.37 6.27 -6.88; C 5.70 -0.99 7.46; Si -4.50 -4.78 6.79; Al -1.60 6.28 -6.88; C 4.21 4.09 7.42; Al 1.37 -6.36 -6.87; Al -1.60 -6.37 -6.87; C -4.00 4.50 7.40; Si -2.48 -0.55 9.32; Ru 2.89 2.05 -9.02; Ru -3.10 2.03 -8.97; Si -0.26 -2.67 9.33; Ru 2.89 -2.16 -9.04; Ru -3.10 -2.13 -8.99; Si -1.74 2.41 9.28; Al -1.59 8.39 -4.78; C 1.68 -9.37 2.41; Al 1.39 -8.48 -4.78; C 1.95 6.19 7.41; Si 2.72 -1.83 9.33; Si -1.52 7.03 6.80; Al 1.42 4.18 -8.89; Si -2.27 -6.89 6.79; Si -6.73 -2.65 6.81; Si -2.02 8.75 4.30; Si 1.23 3.24 9.35; Al -1.69 4.18 -8.92; Al 4.34 -0.06 -9.03; Al -4.65 -0.06 -8.89; C -1.25 0.72 9.93; Si 3.49 1.17 9.34; C 6.45 1.97 7.45; Al -1.63 -4.24 -8.97; Al 1.40 -4.26 -9.05; C 1.00 -1.40 10.01; C 1.75 1.50 9.96; C -0.02 -8.98 4.95; Al 7.37 2.05 -6.85; C -1.98 -2.25 9.88; Si 1.69 -9.39 4.30; Si -3.21 -3.54 9.35; Si -4.70 1.53 9.32; C -0.49 3.63 9.91; Si 1.98 -4.76 9.31; C 3.95 -0.54 9.98; C -4.20 -0.15 9.90; Si -1.01 5.30 9.33; C 1.25 -7.72 7.46; C 0.25 -4.37 9.89; Al 4.41 4.17 -8.97; Ru -0.11 8.38 -6.89; C -3.46 2.80 9.92; Ru 5.87 2.02 -8.97; Al 4.38 -4.28 -9.04; Si -5.45 -1.41 9.36; Ru -0.10 -8.49 -6.89; Al -4.59 -4.28 -8.98; Si -1.01 -5.66 9.35; Ru -0.12 6.25 -9.04; Ru -0.13 -6.34 -8.99; Si 4.20 4.11 9.32; Si 5.72 -1.04 9.37; C 3.24 -3.50 9.95; Ru -6.08 -2.18 -8.97; Si -4.00 4.46 9.30; Ru -0.13 0.02 -11.11; C -0.28 8.30 7.41; C 2.47 4.52 9.90; Si -0.02 -8.98 6.84; Al 1.42 -2.14 -11.01; C 4.72 2.45 9.98; Ru 2.87 6.28 -8.98; Al 1.46 2.04 -11.06; Si 1.95 6.19 9.31; Ru 2.85 -6.38 -8.95; Al -1.60 -2.12 -11.04; Al -1.70 1.94 -11.11; Ru -3.12 6.30 -9.01; Ru -3.27 -0.06 -10.97; Si 6.44 1.99 9.33; C -2.75 -5.26 9.96; C -4.97 -3.15 10.01; Ru -0.08 4.05 -10.96; Ru 2.93 -0.01 -11.35; C -2.74 5.68 9.94; C 0.19 6.61 9.95; Ru -0.06 -4.25 -11.17; Al 4.46 2.11 -10.99; Al -4.63 2.06 -10.95; Al 4.34 -2.27 -11.05; Al -4.62 -2.21 -10.97; Ru 2.87 4.23 -11.03; C 2.53 -6.44 10.06; Si 1.25 -7.74 9.38; Ru -2.97 4.12 -11.15; Ru -3.04 -4.26 -11.09; Al -1.57 8.36 -9.00; Ru 2.92 -4.38 -11.21; C -0.48 -7.34 9.97; Al 1.35 -8.48 -9.02; Si -0.26 8.29 9.30; Ru 5.82 -0.06 -11.23; Ru -6.12 -0.09 -11.10; Al 1.36 6.25 -11.06; Al 1.33 -6.42 -10.99; Al -1.67 6.27 -11.03; Al -1.63 -6.35 -11.05; Al 7.39 2.05 -10.96; C -2.03 8.72 10.02; C 1.76 -9.45 9.93; Ru -0.11 8.31 -11.24; Ru -0.17 -8.47 -11.15"}, "notes_on_the_results": {"doubts": ["In r²SCAN, at the interface, the cell without the guest is magnetic, which may be an artefact."]}, "run_times": ["relaxations with the learned potential PET-MAD, which propose the guest's sites, 3 runs (128 to 316 atoms): 138 to 1,259 s each on 16 vCPUs (AMD EPYC).", "r²SCAN relaxation, 3 runs (128 to 129 atoms): 93 to 161 s each on 8 vCPUs (AMD EPYC).", "r²SCAN single point, with a search for lower electronic states, in the DFT code (128 atoms): 162 s on 16 vCPUs (AMD EPYC).", "r²SCAN single point, with a search for lower electronic states, in the DFT code, 2 runs (129 atoms): 32 to 33 s each on one H100.", "PBEsol stresses of the perfect crystal, for its lattice, in the DFT code (2 atoms): 5 s on 16 vCPUs (AMD EPYC).", "PBEsol single point, with a search for lower electronic states, in the DFT code, 7 runs (129 to 317 atoms): 22 to 45 s each on one H200.", "PBEsol single point, with a search for lower electronic states, in the DFT code (128 atoms): 22 s on one H100.", "RPBE stresses of the perfect crystal, for its lattice, in the DFT code (2 atoms): 5 s on 16 vCPUs (AMD EPYC).", "RPBE single point, with a search for lower electronic states, in the DFT code, 7 runs (129 to 317 atoms): 21 to 49 s each on one H200.", "RPBE single point, with a search for lower electronic states, in the DFT code (128 atoms): 21 s on one H100.", "r²SCAN relaxation, 12 runs (316 to 317 atoms): 16 to 113 s each on one H200.", "r²SCAN relaxation, 9 runs (316 to 317 atoms): 306 to 558 s each on 16 vCPUs (AMD EPYC, Intel Xeon).", "r²SCAN single point, with a search for lower electronic states, in the DFT code, 15 runs (316 to 317 atoms): 75 to 324 s each on one H200."]}